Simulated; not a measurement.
{"formula": "AgPS3", "space_group": "C2/m", "property": "Bader charges", "method": {"name": "r²SCAN, with Bader's analysis of the density", "program": "our DFT code", "known_error": "In our tests on over 100 crystals, our DFT code's and VASP's mean charges of an element differed by 0.01 e in the median, and by about 0.3 e at most, in perchlorates, where our DFT code's match a calculation with all the electrons."}, "notes": ["Sites are numbered by element in the order of the structure's list, and are given only where an element's atoms differ by 0.05 e or more.", "A Bader charge is not an oxidation state: in a salt it's usually smaller, and in an alloy it also counts how the atoms share the space.", "Our own script averages the atoms' charges, and gives any maximum of the density on a bond between two like atoms of a non-metal or metalloid to those atoms.", "The remaining notes are on the crystal's structure and ground state.", "r²SCAN puts Cu's and Ag's filled d levels too high, so such a compound's gap is typically 0.6 to 1.1 eV too narrow, and can close."], "values": {"mean_charges_e": {"Ag": 0.49, "P": 1.55, "S": -0.68}, "charges_of_unlike_sites_e": {"S1": -0.56, "S2": -0.73, "S3": -0.75}, "mean_basin_volumes_Å3": {"Ag": 21.4, "P": 10.3, "S": 26.5}}, "structure": {"cell": {"a": 11.251, "b": 7.016, "c": 7.069, "beta": 127.06}, "sites": [["Ag", "4g", 0, 0.2297, 0], ["P", "4i", 0.1524, 0, 0.7161], ["S", "4h", 0, 0.2216, 0.5], ["S", "4i", 0.2, 0, 1.0396], ["S", "4i", 0.3228, 0, 0.6987]], "relaxed_in": "r²SCAN", "starting_structure": "a calculated one from the Alexandria database"}, "ground_state": {"method": "r²SCAN", "program": "our DFT code", "energy_above_hull_meV_per_atom": 6, "magnetic_order": "none"}, "run_times": {"this_property": ["Our DFT code, r²SCAN single point with Bader charges (10 atoms, 192 k-points): 22 s on 4 vCPUs (AMD EPYC)."]}}